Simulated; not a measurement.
{"formula": "LaFe4As12", "space_group": "Im-3", "property": "relaxed structure and formation energy", "method": {"name": "r²SCAN", "program": "dft", "known_error": "On magnetic metals in our tests, it missed measured formation enthalpies by 0.08 eV per atom and volumes by 2% on average. Its competing phases and elements may have used any of our builds. Put on one zero, their energies agreed within 0.13 meV per atom in nine of ten, but about one magnetic run in fifty ended in another state."}, "notes": ["The hull is built from a list of measured and predicted phases of these elements, in the same method. Most of those were relaxed by a learned potential and then loosely by DFT, which in a few left the potential's cell as it was.", "In our tests the cohesive energies of 22 transition metals missed by 0.4 eV per atom on average, and a compound carries its elements' errors in proportion.", "The states at the Fermi level are averaged over about 0.1 eV.", "Our list of phases has no other structure of this formula, so none was compared.", "r²SCAN puts the magnetic metals Cr, Fe and Co too low in energy beside many of their compounds, so one that has been made can seem unstable, most of all where that element is among its competing phases. In our tests, the formation energies of CoSb, Co₂P, Zr₂Co, HfCo₂, FeGe, FeSi and Cr₃Si lay about 0.1 to 0.2 eV per atom above measured ones, but those of Pt's alloys with Cr or Fe (CrPt₃, FePt, FePt₃ and Fe₃Pt) lay about as far below."], "caution": "Some of these results are doubtful; see the notes after them.", "structure": {"cell": {"a": 8.307}, "sites": [["La", "2a", 0, 0, 0], ["Fe", "8c", 0.25, 0.25, 0.25], ["As", "24g", 0, 0.1554, 0.3444]], "relaxed_in": "r²SCAN", "before_relaxation": {"source": "a calculated one from the Materials Project", "space_group": "Im-3", "cell": {"a": 8.305}, "sites": [["La", "2a", 0, 0, 0], ["Fe", "8c", 0.25, 0.25, 0.25], ["As", "24g", 0, 0.1555, 0.3444]]}}, "values": {"formation_energy_eV_per_atom": -0.333, "energy_above_hull_meV_per_atom": 0, "cohesive_energy_eV_per_atom": 3.69, "band_gap_eV": 0.0, "states_at_fermi_level_per_eV_per_atom": 0.41, "unenhanced_sommerfeld_coefficient_mJ_per_K2_per_mol_of_atoms": 0.97, "density_g_per_cm3": 7.31, "volume_Å3_per_atom": 16.86, "magnetic_order": "ferromagnetic", "kind_of_order_is_decided_in_this_method": true, "net_moment_μB_per_formula_unit": 0.95, "dimensions_of_bonding": 3, "is_polar": false, "nearest_neighbours_Å": {"Fe–As": 2.36, "La–As": 3.14}, "neighbours": {"La": "12 As at 3.14 Å [distorted LaAs₁₂ icosahedron]", "Fe": "6 As at 2.36 Å [FeAs₆ octahedron, angles 84 to 96°]", "As": "2 Fe at 2.36 Å, 2 As at 2.58 Å and 1 La at 3.14 Å"}, "shortest_distances_of_other_pairs_Å": {"La–Fe": 3.6}, "lowest_mixture_of_other_formulas": [{"formula": "FeAs2", "space_group": "Pnnm", "share_of_atoms": 0.706, "formation_energy_eV_per_atom": -0.134, "structure_is_from": "the Materials Project"}, {"formula": "LaAs2", "space_group": "P2_1/c", "share_of_atoms": 0.176, "formation_energy_eV_per_atom": -1.237, "structure_is_from": "the Materials Project"}, {"formula": "As", "share_of_atoms": 0.118}], "energy_above_that_mixture_meV_per_atom": -19}, "measured": ["The measured magnetic order is ferromagnetic, at low temperature (quoted by Ding et al., arXiv:2007.02983, 2020).", "The measured Curie temperature is 5.2 K (quoted by Ding et al., arXiv:2007.02983, 2020).", "The measured Debye temperature is 421 K, from the low-temperature heat capacity, on a polycrystal (Matsuhira et al., Journal of the Physical Society of Japan, 2009).", "A real order can be non-collinear, or repeat over a longer distance than any of the few arrangements that are calculated.", "Measured: Sommerfeld coefficient 7.88 mJ/(K²·mol of atoms) (filled skutterudite, from fit above the Curie temperature, specific heat).", "Measured: Sommerfeld coefficient 7.88 mJ/(K²·mol of atoms) (from fit above the magnetic ordering temperature, specific heat).", "Measured: band gap 0 eV (a metal, no gap).", "Measured: saturation moment per atom 0.0071 μB (filled skutterudite, polycrystal).", "Measured: saturation moment per atom 0.00353 μB (filled skutterudite)."], "notes_on_the_results": {"notes": ["A learned potential took the relaxation's first steps, and DFT finished it. Its relaxation looked for no distortion of lower symmetry, except any that an order of spins or orbitals brings. A separate calculation of its harmonic phonons, in the same method, gave an imaginary mode. That may mean that the crystal would distort at 0 K, but in a metal or a magnet it can also be only an error of that calculation. These values are for the structure as given.", "Through its 12 As, La shares faces with 8 Fe. Through its 6 As, Fe shares faces with 2 La, and corners with 6 Fe (Fe–As–Fe 124°).", "The formation energy is relative to double hcp La, ferromagnetic bcc Fe and black As (not its usual form).", "The relaxed crystal is itself among the listed phases, one from the Materials Project, and the Materials Project or the COD lists a sample in its space group.", "DFT often gives a metal weak moments that the real one lacks, so this one's may not be real.", "Its Fermi level lies about 0.6 eV below a gap of about 0.5 eV, with 1 hole between them for every 17 atoms."]}, "run_times": {"relaxation_and_ground_state": ["r²SCAN single point, 2 runs (17 atoms): 16 s (6×6×6 k-mesh, light settings) and 18 s (32 k-points, spin-polarised) on 4 vCPUs (AMD EPYC).", "r²SCAN single point, 14 runs (spin-polarised): from 7 s (17 atoms, 6×6×6 k-mesh, light settings) to 2.2 min (34 atoms, 256 k-points) on 16 vCPUs (AMD EPYC), summing to 9.1 min.", "r²SCAN relaxation, 6 runs (spin-polarised): from 13 s (17 atoms, 5×5×5 k-mesh, 5 steps) to 81 s (34 atoms, 54 k-points, 8 steps) on 16 vCPUs (AMD EPYC), summing to 4.4 min.", "r²SCAN single point, 3 runs (17 atoms, 6×6×6 k-mesh, spin-polarised, light settings): 63 to 91 s each on 16 vCPUs (AMD EPYC), summing to 3.6 min.", "r²SCAN relaxation (34 atoms, 96 k-points, spin-polarised, 5 steps): 6.3 min on 16 vCPUs (AMD EPYC).", "r²SCAN single point with band energies (17 atoms, 8×8×8 k-mesh, bands at 59 k-points, spin-polarised): 18 s on 16 vCPUs (AMD EPYC).", "Together these used 6.4 vCPU-hours."]}}